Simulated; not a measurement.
{"formula": "VO", "space_group": "Pmmn", "property": "thermal expansion", "method": {"name": "the quasi-harmonic approximation to first order (Grüneisen's relation), by finite displacements in r²SCAN+U", "program": "The DFT code for the forces and stresses, with our own scripts for the phonons and their sums", "known_error": "In our test of r²SCAN on 31 insulators without moments, mostly simple and all bonded in three dimensions, the mean coefficient near 300 K was typically 9% from the measured one, and nine in ten were within 20%, while the seven whose axes were compared, all uniaxial, were typically 1 × 10⁻⁶/K off along an axis and 4 at worst, which a crystal that expands more may exceed."}, "notes": ["The phonons are frozen waves at 4 special wavevectors, in supercells of up to 16 atoms, with the crystal pulled and pushed by up to 0.8%.", "The modes and the stiffness are kept as at 0 K, so above 300 K a real crystal's coefficient usually rises further than these do.", "The full quasi-harmonic approximation, which lets the crystal soften as it swells and here, as a simplification, takes each frequency as a straight line in the strain, tends to overshoot in insulators.", "The listed modes are at the volume of 0 K, and their Grüneisen parameters are for pressure from all sides. A single mode's is less sure than a group's, above all at a low frequency.", "Left out are defects, melting and other changes of phase, and any anharmonicity beyond the modes' shift with strain.", "The spins are held in their order of 0 K at every temperature, so the change of volume as that order is lost, as in Invar, is left out too, as is their heat capacity.", "Heat's excitation of an ion's low-lying d or f levels isn't calculated, so where such levels are unequally filled the axes can be far off.", "A mean coefficient is over the directions, and at one temperature unless a range is named. The bulk moduli are Reuss's bound. Those at 0 and 300 K are the static lattice's at those temperatures' volumes, so they have only the softening that comes from swelling. The modes are grouped by frequency, and their Grüneisen parameters are weighted by heat capacity. Those, the thermal pressures and any compliances are at the volume of 0 K with zero-point motion, and the mean coefficient is the thermal pressure over three times the modulus there.", "Wavevectors q are in the reciprocal axes of the conventional cell.", "The remaining notes are on the crystal's structure and ground state.", "A non-collinear magnetic order, of which none was calculated, may be lower.", "In our tests on oxides, the gap in r²SCAN with a U missed measured ones by 0.5 eV on average, and was about as often too wide as too narrow.", "r²SCAN+U can choose the wrong magnetic order, or give one to a crystal that really has none."], "caution": "The crystal's structure or ground state is in some doubt; see the notes after the results.", "values": {"mean_linear_expansion_at_300_K_1e-6_per_K": 8.4, "expansion_by_axis_at_300_K_1e-6_per_K": {"a": 5.9, "b": 8.5, "c": 10.9}, "thermal_pressure_by_axis_at_300_K_MPa_per_K": {"a": 4.5, "b": 4.2, "c": 4.5}, "compliances_at_0_K_per_TPa": {"S11": 3.84, "S22": 2.53, "S33": 5.02, "S12": -0.21, "S13": -2.3, "S23": -0.28}, "mean_linear_expansion_by_temperature_1e-6_per_K": {"100 K": 2.2, "200 K": 6.3, "300 K": 8.4, "400 K": 9.4, "500 K": 10.0, "700 K": 10.5, "1000 K": 10.7, "1300 K": 10.8}, "mean_linear_expansion_from_300_to_1000_K_1e-6_per_K": 10.2, "fully_quasi_harmonic_expansion_at_300_K_1e-6_per_K": 8.7, "mean_gruneisen_parameter_at_300_K": 1.35, "mean_frequency_by_half_of_the_modes_cm-1": {"lower": 232, "upper": 457}, "gruneisen_parameter_by_half_of_the_modes": {"lower": 1.1, "upper": 1.7}, "part_of_mean_expansion_by_half_of_the_modes_1e-6_per_K": {"lower": 3.8, "upper": 4.7}, "thermal_pressure_at_300_K_MPa_per_K": 4.4, "zero_point_swelling_percent_of_volume": 0.87, "volume_at_300_K_Å3_per_atom": 10.14, "density_at_300_K_g_per_cm3": 5.48, "static_bulk_modulus_GPa": 178, "bulk_modulus_at_0_K_GPa": 173, "bulk_modulus_at_300_K_GPa": 170, "heat_capacity_at_constant_pressure_at_300_K_J_per_K_mol_atoms": 19.9, "specific_heat_at_300_K_J_per_g_K": 0.595, "calculated_wavevectors": [{"at": "q = (0, 0, 1/4)", "percent_of_zone": 25.0, "modes_as_cm-1_and_gruneisen_parameter": [[92, -0.3], [152, 2.1], [184, 1.51], [224, 1.15], [252, 1.09], [256, 0.26], [427, 2.06], [439, 2.08], [449, 1.93], [453, 1.53], [462, 1.89], [540, 1.03]]}, {"at": "q = (0, 1/2, 1/4)", "percent_of_zone": 25.0, "modes_as_cm-1_and_gruneisen_parameter": [[195, 1.34], [195, 1.34], [200, 1.37], [200, 1.37], [291, 1.43], [291, 1.43], [426, 1.79], [426, 1.79], [449, 1.96], [449, 1.96], [514, 1.07], [514, 1.07]]}, {"at": "q = (1/2, 0, 1/4)", "percent_of_zone": 25.0, "modes_as_cm-1_and_gruneisen_parameter": [[190, 0.09], [190, 0.09], [214, 1.15], [214, 1.15], [312, 1.05], [312, 1.05], [433, 1.87], [433, 1.87], [433, 2.08], [433, 2.08], [479, 1.52], [479, 1.52]]}, {"at": "q = (1/2, 1/2, 1/4)", "percent_of_zone": 25.0, "modes_as_cm-1_and_gruneisen_parameter": [[233, 1.03], [233, 1.03], [250, 1.43], [250, 1.43], [315, 0.9], [315, 0.9], [427, 1.93], [427, 1.93], [432, 1.84], [432, 1.84], [500, 1.34], [500, 1.34]]}]}, "measured": ["Measured on VO (NaCl structure, Fm-3m): density 5.6 g/cm³ (about 15% Schottky vacancies, pyknometry).", "Measured on VO (Fm-3m): density 5.55 g/cm³ (298 K).", "Measured on VO (rock-salt, Fm-3m): density 5.758 g/cm³ (287 K).", "Measured on VO (Fm-3m): heat capacity 45.5 J/(mol K) (298.15 K).", "Measured on VO (NaCl type, Fm-3m): heat capacity 45.501 J/(mol K), or 22.75 J/(K·mol of atoms) (298.15 K).", "Measured on VO (Fm-3m): heat capacity 22.7 J/(K·mol of atoms) (298 K).", "Measured on VO (Fm-3m): volume 8.57 Å³/atom (diffraction)."], "structure": {"origin_choice": 2, "cell": {"a": 3.149, "b": 4.299, "c": 2.958}, "sites": [["V", "2a", 0.25, 0.25, 0.2146], ["O", "2b", 0.25, 0.75, 0.2818]], "relaxed_in": "r²SCAN+U (U = 1 eV on V)", "starting_structure": "a calculated one from the Materials Project"}, "ground_state": {"method": "r²SCAN+U", "program": "dft", "energy_above_hull_meV_per_atom": 0, "magnetic_order": "antiferromagnetic"}, "notes_on_the_results": {"notes": ["As a check, a set that samples the zone more coarsely (2 special wavevectors, in supercells of up to 16 atoms) gives a mean coefficient of 8.9 × 10⁻⁶/K and a mean Grüneisen parameter of 1.44, both at 300 K. Along an axis the two sets' coefficients differ by up to 1.1 × 10⁻⁶/K. Both sets were chosen by the learned potential PET-OMat, which gives 19.7 × 10⁻⁶/K for the mean coefficient at 300 K, on a structure that the potential relaxed and DFT didn't.", "In the coarser set of wavevectors, the Grüneisen parameters of the groups of modes differ by up to 0.20, and their mean frequencies by up to 7%.", "Modes with a negative Grüneisen parameter cancel under 1% of what the rest adds to the mean coefficient. In the coarser set that share is 0%.", "In DFT the crystal has no imaginary mode at the wavevectors that were calculated for these numbers, near the volume that zero-point motion gives it. It is stable throughout the zone in the learned potential PET-OMat, on a structure that the potential relaxed and DFT didn't.", "A separate calculation of its harmonic spectrum, by frozen waves, found no imaginary mode at its own wavevectors.", "The remaining notes are on the crystal's structure and ground state.", "The crystal's relaxation began in space group C2/m with 4 atoms in the primitive cell, and ended within 0.03 Å of the higher symmetry of space group Pmmn.", "The lowest calculated mixture of competing phases rests on the fitted energy of V, with which that metal's compounds are usually off by 0.1 eV for each of its atoms, and seldom by over 0.3. Alloys and other metal-rich compounds of V are left out in r²SCAN+U, and one of them might lower the mixture."]}, "run_times": {"this_property": ["The learned potential PET-OMat, relaxation, and quasi-harmonic phonons in supercells (4-atom unit cell): 85 s on 4 vCPUs (AMD EPYC).", "r²SCAN+U single point, 20 runs (8 atoms, 280 k-points, spin-polarised): 8 to 20 s each on 4 vCPUs, summing to 4.4 min.", "r²SCAN+U single point, 54 runs (16 atoms, spin-polarised): from 13 s (140 k-points) to 95 s (160 k-points) on 16 vCPUs, summing to 30 min.", "Together these used 8.5 vCPU-hours."]}}